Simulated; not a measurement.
{"formula": "NiS2", "space_group": "Pa-3", "property": "relaxed structure and ground state", "method": {"name": "BEEF-vdW", "program": "VASP 6.6.1", "in_general": "The crystal is relaxed with density functional theory in VASP, a plane-wave PAW code, using BEEF-vdW, a nonlocal van der Waals functional that was trained on molecules, solids and surfaces, with spin. DFT starts from a learned potential's guess (PET-MAD or PET-OMat) where that lies near the starting structure, and from the starting structure too where the guess goes far. A few collinear magnetic orders are tried wherever a moment survives, and the relaxation keeps the starting symmetry unless such an order lowers it. All this is at 0 K, for perfectly ordered crystals, without zero-point energy, spin–orbit coupling or a Hubbard U. VASP gives the energies, forces and stresses, and our own optimiser moves the atoms and the cell, with the stress corrected for the finite cutoff.", "caveats": ["The ground state's runs didn't search the filling of the open d or f shell, so a state of lower energy, perhaps with a gap, may have been missed."]}, "values": {"volume_Å3_per_atom": 15.55, "density_g_per_cm3": 4.37, "formation_energy_eV_per_atom": -0.224, "band_gap_eV": 0.0, "magnetic_order": "antiferromagnetic", "net_spin_moment_μB_per_formula_unit": 0.0, "largest_atomic_spin_moment_μB": 0.9}, "structure": {"cell": {"a": 5.715}, "sites": [["Ni", "4a", 0, 0, 0], ["S", "8c", 0.395, 0.395, 0.395]], "relaxed_in": "BEEF-vdW", "starting_structure": "a measured one from the Crystallography Open Database", "before_relaxation": {"space_group": "Pa-3", "cell": {"a": 5.686}, "sites": [["Ni", "4a", 0, 0, 0], ["S", "8c", 0.3948, 0.3948, 0.3948]]}}, "measured": ["Measured at 295 K: a = 5.686 Å (Zeitschrift für Kristallographie 186, 213, 1989; COD 9008392). The relaxed volume is 1.5% larger. In the measured cell, the relaxed fractional coordinates put every atom within 0.01 Å of its measured place."], "notes_on_the_results": {"notes": ["Relaxed NiS₂: space group Pa-3, 12 atoms in the primitive cell, 15.55 Å³ per atom, 4.37 g/cm³", "Neighbours: Ni has 6 S at 2.41 Å [NiS₆ octahedron, angles 86 to 94°]. S has 1 S at 2.08 Å and 3 Ni at 2.41 Å.", "Formation energy: −0.224 eV per atom, from ferromagnetic fcc Ni (space group Fm-3m) and orthorhombic S₈ (space group Fddd).", "Magnetism: antiferromagnetic, with no net moment. Spins are opposed in 2/3 of the Ni–Ni pairs at 4.04 Å and in none at 5.71 Å. The spins form alternating (100) layers, 2.9 Å apart. The moments within atomic spheres, whose radii are about 0.4 of each atom's shortest bond and so grow with it, are Ni ±0.90, S ±0.03 μB.", "This is the lowest state found from 17 collinear starts. On the structure relaxed from parallel spins, rougher runs with fewer k-points give the states these energies in meV per Ni, by the share of Ni–Ni pairs that are opposed: this order (2/3 at 4.01 Å and none at 5.67 Å), −50; 2/3 at 4.01 Å and 1/3 at 5.67 Å, −44; half at 4.01 Å and none at 5.67 Å, −35; half at 4.01 Å and all at 5.67 Å, −31; parallel (0.4 μB on Ni), 0. With each relaxed and with the full k-points, this state lies 58 meV per Ni below parallel spins. The list leaves out further states, from −30 up.", "This order strains the crystal by up to 1.3%, which is averaged out in the structure above. Before that averaging, Ni has 6 S (4 at 2.39 and 2 at 2.45 Å).", "Band gap (BEEF-vdW): none, so it is a metal. The density of states at the Fermi level, averaged over about 0.1 eV, is 0.45 per eV per atom."]}, "run_times": {"this_calculation": ["VASP, BEEF-vdW single point, 19 runs (12 atoms): from 38 s (32 k-points, spin-polarised, light settings) to 14 min (250 k-points, spin-polarised) on 16 vCPUs, summing to 48 min.", "VASP, BEEF-vdW single point, 4 runs (24 atoms, spin-polarised, light settings): from 4.2 min (4×4×4 k-mesh) to 5.8 min (64 k-points) on 32 vCPUs (Intel Xeon), summing to 19 min.", "The learned potential PET-OMat, finite-difference Hessian to precondition DFT's relaxation, 9 runs (12 atoms): 8 to 16 s each on 4 vCPUs (Intel Xeon), summing to 94 s.", "VASP, BEEF-vdW relaxation, 9 runs (12 atoms, spin-polarised): from 6.8 min (250 k-points, 4 steps) to 23 min (108 k-points, 5 steps) on 16 vCPUs, summing to 1.8 h.", "VASP, BEEF-vdW single point with band energies (12 atoms, 250 k-points, bands at 211 k-points, spin-polarised): 21 min on 16 vCPUs (AMD EPYC).", "Together these used 58 vCPU-hours."]}}